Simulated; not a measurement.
{"formula": "Y2NiAl4Si2", "space_group": "I4/mmm", "property": "relaxed structure and formation energy", "method": {"name": "r²SCAN", "program": "dft", "known_error": "On alloys and other crystals with few anions or none in our tests, it missed measured formation enthalpies by 0.05 eV per atom and volumes by 1.5% on average. Its competing phases and elements may have used any of our builds. Put on one zero, their energies agreed within 0.13 meV per atom in nine of ten, but about one magnetic run in fifty ended in another state."}, "notes": ["A learned potential took the relaxation's first steps, and DFT finished it. No distortion of lower symmetry was looked for, except any that an order of spins or orbitals brings, so the crystal may be unstable against one.", "The hull is built from a list of measured and predicted phases of these elements, in the same method. Most of those were relaxed by a learned potential and then loosely by DFT, which in a few left the potential's cell as it was.", "In our tests the cohesive energies of 22 transition metals missed by 0.4 eV per atom on average, and a compound carries its elements' errors in proportion.", "The states at the Fermi level are averaged over about 0.1 eV.", "The formation energy is relative to hcp Y (ferromagnetic in r²SCAN, unlike the real metal; the moments lower that metal by about 40 meV per Y atom), ferromagnetic fcc Ni, fcc Al and diamond Si.", "Our list of phases has no other structure of this formula, so none was compared."], "structure": {"cell": {"a": 4.094, "c": 19.226}, "sites": [["Y", "4e", 0, 0, 0.1876], ["Ni", "2a", 0, 0, 0], ["Al", "8g", 0, 0.5, 0.0678], ["Si", "4e", 0, 0, 0.3407]], "relaxed_in": "r²SCAN", "before_relaxation": {"source": "a calculated one, made by putting other elements into a structure from the Materials Project or the Crystallography Open Database and relaxing it with the learned potential PET-OMat", "space_group": "I4/mmm", "cell": {"a": 4.109, "c": 19.266}, "sites": [["Y", "4e", 0, 0, 0.1882], ["Ni", "2a", 0, 0, 0], ["Al", "8g", 0, 0.5, 0.0686], ["Si", "4e", 0, 0, 0.3408]]}}, "values": {"formation_energy_eV_per_atom": -0.653, "energy_above_hull_meV_per_atom": 0, "cohesive_energy_eV_per_atom": 4.72, "band_gap_eV": 0.0, "states_at_fermi_level_per_eV_per_atom": 0.33, "unenhanced_sommerfeld_coefficient_mJ_per_K2_per_mol_of_atoms": 0.77, "density_g_per_cm3": 4.13, "volume_Å3_per_atom": 17.9, "magnetic_order": "none", "dimensions_of_bonding": 3, "is_polar": false, "nearest_neighbours_Å": {"Ni–Al": 2.43, "Al–Si": 2.7, "Y–Si": 2.94}, "neighbours": {"Y": "5 Si (1 at 2.94 and 4 at 2.95 Å) and 4 Al at 3.08 Å", "Ni": "8 Al at 2.43 Å [cube]", "Al": "2 Ni at 2.43 Å, 5 Al (1 at 2.61 and 4 at 2.89 Å), 2 Si at 2.70 Å and 2 Y at 3.08 Å", "Si": "4 Al at 2.70 Å and 5 Y (1 at 2.94 and 4 at 2.95 Å)"}, "shortest_distances_of_other_pairs_Å": {"Y–Ni": 3.61, "Y–Y": 3.76}, "lowest_mixture_of_other_formulas": [{"formula": "YAlSi", "space_group": "Cmcm", "share_of_atoms": 0.45, "formation_energy_eV_per_atom": -0.667, "structure_is_from": "the Materials Project"}, {"formula": "YNi3Al9", "space_group": "R32", "share_of_atoms": 0.361, "formation_energy_eV_per_atom": -0.553, "structure_is_by_analogy": true}, {"formula": "Y2NiSi3", "space_group": "P6/mmm", "share_of_atoms": 0.1, "formation_energy_eV_per_atom": -0.901, "structure_is_by_analogy": true}, {"formula": "YNiAl4Si2", "space_group": "R-3m", "share_of_atoms": 0.089, "formation_energy_eV_per_atom": -0.49, "structure_is_from": "our own calculations"}], "energy_above_that_mixture_meV_per_atom": -19}, "notes_on_the_results": {"notes": ["The relaxed crystal is itself among the listed phases, one from our own calculations.", "No lower state came from starting with parallel or opposed spins."]}, "run_times": {"relaxation_and_ground_state": ["The learned potential PET-OMat, first guess at the structure, which DFT may not use (9 atoms): 8 s on 4 vCPUs (AMD EPYC).", "r²SCAN single point, 10 runs: from 8 s (9 atoms, 243 k-points, light settings) to 26 s (18 atoms, 100 k-points, spin-polarised, light settings) on 4 vCPUs (AMD EPYC), summing to 2.5 min.", "r²SCAN single point, 2 runs (18 atoms, 100 k-points, spin-polarised, light settings): 9 to 10 s each on 16 vCPUs (AMD EPYC).", "r²SCAN relaxation (9 atoms, 243 k-points, 5 steps): 18 s on 4 vCPUs (AMD EPYC).", "r²SCAN relaxation (9 atoms, 576 k-points, 4 steps): 10 s on 16 vCPUs (AMD EPYC).", "r²SCAN single point with band energies (9 atoms, 288 k-points, bands at 157 k-points): 10 s on 16 vCPUs (AMD EPYC).", "Together these used 22 vCPU-minutes."]}}